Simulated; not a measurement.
{"formula": "MgNi3Rh3P4", "space_group": "P-6m2", "property": "plasma frequency and Fermi velocity", "method": {"name": "r²SCAN", "program": "The DFT code and BoltzTraP2 26.3.1", "known_error": "In our tests on 28 metals, its plasma frequencies missed the measured ones by 13% in the median and were mostly too high, most of all in the magnets Fe and FeSn, at 1.7 and 2.6 times the measured."}, "notes": ["BoltzTraP2 interpolated the bands from 140 irreducible k-points. The sums over the Fermi surface are at 300 K, without spin–orbit coupling. The plasma frequency is Drude's, unscreened. All electrons are taken to have one mean free path λ, which isn't calculated. Correlations that make electrons heavier are left out."], "values": {"plasma_frequency_eV": 3.22, "rms_fermi_velocity_1e5_m_per_s": 3.66, "resistivity_times_mean_free_path_1e-16_ohm_m2": 18.0, "lowest_plasma_frequency_eV": 3.09, "highest_plasma_frequency_eV": 3.47, "resistivity_times_mean_free_path_along_best_axis_1e-16_ohm_m2": 14.9, "resistivity_times_mean_free_path_along_worst_axis_1e-16_ohm_m2": 20.1}, "structure": {"cell": {"a": 6.848, "c": 3.456}, "sites": [["Mg", "1a", 0, 0, 0], ["Ni", "3k", 0.1908, 0.8092, 0.5], ["Rh", "3j", 0.5289, 0.4711, 0], ["P", "1c", "1/3", "2/3", 0], ["P", "3k", 0.8204, 0.1796, 0.5]], "relaxed_in": "r²SCAN", "starting_structure": "a calculated one, made by putting other elements into a structure from the Materials Project or the Crystallography Open Database and relaxing it with the learned potential PET-OMat"}, "ground_state": {"method": "r²SCAN", "program": "dft", "energy_above_hull_meV_per_atom": 34, "magnetic_order": "none"}, "notes_on_the_results": {"notes": ["The plasma frequency is 3.09 eV in the ab plane and 3.47 along c, with a root mean square of 3.22. On their own k-mesh, these sums have 0.38 states per eV and atom at the Fermi level.", "The resistivity times λ is 20.1 × 10⁻¹⁶ Ω m² in the ab plane and 14.9 along c, with a harmonic mean of 18.0."]}, "run_times": {"this_property": ["r²SCAN single point with band energies (11 atoms, 396 k-points, bands at 64 k-points): 20 s on 4 vCPUs (AMD EPYC).", "r²SCAN single point with band energies, 2 runs (11 atoms, 396 k-points): 11 s (bands at 140 k-points) and 20 s (bands at 320 k-points) on 16 vCPUs (AMD EPYC).", "BoltzTraP2, band interpolation and Boltzmann transport, 2 runs (11 atoms, 4 bands): 3 s (64 irreducible k-points) and 4 s (140 irreducible k-points) on 4 vCPUs (AMD EPYC).", "Together these used 10 vCPU-minutes."]}}